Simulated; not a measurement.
{"material": "amorphous SiO₂/largely crystalline HfO₂ with an oxide layer of 75% Be and 25% Sc", "family": "dipole layers between amorphous silica and largely crystalline hafnia", "design": {"dopant": "Sc", "codopant": "Be", "share": 75}, "added_cations_1e14_per_cm2": {"Be": 5.44, "Sc": 1.81}, "method": "Learned potentials made this structure. NEP89 quenched the two films, and PET-MAD relaxed them, and then, with every mass set to 25 u, melted the middle of the stack at 5000 K, held it at 3200 K for 4.5 ps, cooled it to 1400 K in 9 ps and then to 100 K, and relaxed it. r²SCAN at 500 eV (PAW, Γ point, dipole correction) then relaxed it for up to 12 steps, towards 0.12 eV/Å. Atoms tagged 0 stayed where the potentials put them, and those tagged 2 moved as one body. The undoped stacks' and crystalline oxides' values were calculated beforehand in the DFT code, with the same PAW files. A threshold shift is the vacuum step of a blank, which is the same stack with a layer of HfO₂, less this stack's.", "check_against_measurements": "This method missed its check: for six elements, differences between mean shifts were 0.32 V off, where 0.25 was allowed and predicting no change gives 0.44. That supports a large change's direction, and not its size. The other quantities are unchecked. No measured shift was compared for Be. Measured with Sc alone, in other stacks: −0.05 V for a whole film of its oxide, with fixed charge taken out (Adachi et al., ECS Transactions 11(4), 157, 2007).", "limits": "There is no silicon channel, gate metal or fixed charge, and the layer was put at the interface by hand. The potentials have no explicit long-range electrostatics. PET-MAD's energies favour large dipoles more than r²SCAN's do, so it probably exaggerates differences between layers. The slab's free faces can set its gap. The melt's height is fixed by an assumed volume for each oxide, which the added thickness mostly repeats.", "note": "This is one small glass. Its step scatters from glass to glass by 0.6 to 1.2 V, depending on the layer, so only the mean of many is a prediction. A state's shares are as the DFT code divides it among the atoms, and another division would give other shares.", "zero_of_the_shifts": "The blank only adds HfO₂ to HfO₂, which should shift nothing, yet its vacuum step lies 0.26 ± 0.05 V from that of the stack with no layer, for an unknown cause. So the zero of these shifts is unsure by about that much, and those from the blank were mostly more negative than the measured ones.", "threshold_shift_of_all_cells_V": {"mean": 0.051, "standard_error": 0.065, "cells": 128, "mean_from_the_stack_with_no_layer": 0.316}, "r2SCAN": {"vacuum_step_hafnia_less_silica_eV": -1.231, "slab_gap_eV": 4.047, "highest_filled_state_shares": {"O": 0.92, "Si": 0.01, "Hf": 0.0, "Sc": 0.0, "Be": 0.08}, "lowest_empty_state_shares": {"O": 0.38, "Si": 0.01, "Hf": 0.44, "Sc": 0.17, "Be": 0.01}, "threshold_shift_V": -0.059, "largest_force_left_eV_per_angstrom": 0.784, "dopants": {"Be": {"effective_coordination_number": 2.88, "oxygen_bond_angstrom": 1.558, "share_of_its_oxygens_on_Si": 0.46, "share_of_its_oxygens_on_Hf": 0.38}, "Sc": {"effective_coordination_number": 4.01, "oxygen_bond_angstrom": 2.017, "share_of_its_oxygens_on_Si": 0.33, "share_of_its_oxygens_on_Hf": 0.67}}, "Si_O_Si_bridges": 42, "oxygens_on_one_Si": 12, "O_O_bonds": 0}, "structure_from_the_learned_potentials": {"cell_angstrom": [10.5, 10.5, 28.0], "elements": "O Si O Si O O O Si Si Si Si O O O O O O O Si O O O O O O O O Si Si O O O Si Si Si Si O O O O O Si O Si Si O O Si O O O Si Si Si O O Si O O O O O O O O O O Si Si O O Si O O O Hf Hf O O O O Hf Hf O O Hf O O O Hf Hf O Hf O O O O O O Hf Hf Hf O Hf Hf O O O O O O O O O Hf Hf Hf O O O O Hf Hf O O O Hf O O Hf O Hf Hf O Hf O O O O Hf O O O O Sc O Be O O O O O Be Be O O Be O Be Sc Be", "tags": "00011100100010000111001100100010110000110000111000011111110011111011111012211122112222122111112111222211121111111112222122222211112121212212222211111111111111111", "positions_angstrom": [[5.39, 8.342, 5.872], [2.246, 3.444, 5.956], [2.34, 6.485, 7.94], [2.459, 8.987, 11.442], [9.156, 5.23, 10.737], [7.226, 7.731, 15.199], [1.194, 2.421, 5.238], [0.856, 8.887, 6.454], [7.841, 4.475, 10.122], [4.861, 2.137, 6.57], [2.404, 6.354, 6.311], [0.125, 1.775, 7.563], [9.606, 9.47, 10.484], [1.341, 10.381, 6.017], [5.27, 7.155, 8.187], [6.27, 3.005, 6.582], [5.158, 4.375, 8.43], [3.401, 3.686, 10.181], [1.644, 1.29, 11.286], [3.62, 8.516, 12.457], [3.773, 2.955, 5.663], [7.704, 4.504, 8.466], [9.366, 2.995, 16.626], [3.534, 4.646, 12.747], [3.962, 6.274, 5.942], [1.108, 8.76, 8.052], [2.512, 8.078, 10.111], [6.443, 4.4, 7.435], [5.823, 9.786, 6.485], [7.312, 9.922, 5.896], [8.281, 9.302, 16.978], [1.628, 7.661, 5.716], [10.338, 4.034, 15.759], [6.988, 1.808, 11.011], [0.986, 2.712, 8.543], [5.941, 8.342, 9.043], [6.418, 5.698, 6.443], [5.719, 9.681, 8.114], [2.69, 0.063, 11.176], [1.022, 8.791, 12.153], [4.353, 1.982, 8.121], [0.433, 1.247, 6.06], [5.031, 0.62, 6.012], [8.786, 10.09, 6.449], [10.205, 9.736, 11.972], [5.267, 8.345, 10.504], [6.19, 9.152, 12.862], [1.553, 7.498, 8.953], [9.752, 8.802, 6.186], [9.444, 0.815, 5.597], [1.853, 4.984, 5.62], [2.675, 3.961, 11.603], [0.165, 5.15, 10.212], [5.169, 8.188, 12.1], [0.266, 0.777, 11.962], [2.243, 2.487, 12.238], [6.431, 1.986, 14.192], [5.575, 2.317, 10.383], [0.121, 3.906, 9.19], [8.699, 10.322, 8.065], [7.539, 8.37, 9.342], [6.607, 5.155, 10.879], [1.374, 3.669, 15.358], [0.38, 6.622, 9.588], [1.475, 1.807, 9.778], [2.088, 3.343, 7.554], [1.331, 4.839, 11.304], [8.324, 9.794, 9.55], [4.628, 3.092, 9.303], [8.073, 2.91, 10.551], [6.982, 1.728, 12.65], [5.295, 6.881, 6.585], [5.685, 9.259, 17.054], [7.766, 0.546, 22.758], [7.438, 9.296, 20.944], [4.562, 5.898, 18.72], [7.033, 0.349, 17.321], [0.411, 9.54, 16.951], [10.207, 0.551, 22.707], [4.909, 9.302, 20.748], [6.254, 2.233, 17.204], [2.098, 4.126, 17.447], [1.076, 4.046, 21.233], [2.515, 4.044, 22.76], [4.956, 7.55, 22.706], [8.912, 5.796, 22.333], [5.332, 6.426, 16.871], [7.766, 4.046, 22.762], [2.189, 2.296, 20.946], [10.14, 2.273, 18.654], [7.164, 7.552, 17.231], [8.721, 0.807, 18.418], [7.51, 3.851, 17.394], [6.011, 0.442, 19.087], [2.516, 0.545, 22.759], [7.062, 3.362, 14.841], [7.038, 0.665, 15.093], [0.705, 0.44, 19.141], [7.438, 2.297, 20.946], [3.66, 5.795, 22.334], [3.661, 9.294, 22.333], [6.326, 4.047, 21.235], [7.849, 5.607, 13.233], [9.803, 5.815, 18.638], [9.815, 9.359, 18.516], [2.188, 9.296, 20.945], [3.517, 4.098, 18.954], [6.058, 4.179, 18.891], [0.221, 5.221, 16.863], [0.814, 4.154, 19.11], [1.265, 2.207, 17.499], [2.795, 6.143, 17.351], [4.852, 2.011, 14.184], [3.497, 7.549, 19.285], [4.659, 2.422, 18.503], [1.075, 0.546, 21.234], [8.912, 2.296, 22.335], [10.207, 4.051, 22.704], [10.161, 2.303, 20.749], [0.81, 7.46, 18.953], [7.767, 7.546, 22.759], [1.076, 7.546, 21.231], [8.911, 9.296, 22.334], [2.516, 7.544, 22.758], [10.16, 9.305, 20.748], [10.159, 5.805, 20.748], [4.523, 9.287, 18.717], [2.435, 0.695, 15.353], [0.177, 6.546, 13.651], [7.548, 9.34, 14.239], [2.188, 5.794, 20.945], [1.935, 0.252, 17.165], [6.325, 7.546, 21.234], [3.568, 0.63, 18.437], [6.325, 0.545, 21.233], [8.07, 5.704, 17.102], [7.438, 5.795, 20.947], [10.207, 7.551, 22.704], [6.046, 7.547, 19.079], [3.661, 2.295, 22.335], [4.911, 2.302, 20.751], [4.956, 4.05, 22.706], [4.957, 0.547, 22.706], [4.909, 5.804, 20.75], [3.054, 2.402, 14.799], [2.948, 8.781, 17.274], [6.672, 5.767, 12.251], [8.776, 3.941, 18.919], [9.178, 9.478, 13.167], [7.414, 0.37, 10.376], [3.02, 6.666, 14.325], [8.765, 7.546, 18.687], [2.253, 7.509, 18.29], [7.931, 4.387, 14.155], [9.448, 4.449, 14.493], [5.334, 6.643, 12.671], [9.407, 5.799, 13.594], [3.679, 3.007, 16.719], [1.549, 6.65, 13.951], [3.801, 7.378, 16.051], [3.974, 5.994, 13.227]]}, "structure_after_r2SCAN": {"cell_angstrom": [10.5, 10.5, 28.0], "elements": "O Si O Si O O O Si Si Si Si O O O O O O O Si O O O O O O O O Si Si O O O Si Si Si Si O O O O O Si O Si Si O O Si O O O Si Si Si O O Si O O O O O O O O O O Si Si O O Si O O O Hf Hf O O O O Hf Hf O O Hf O O O Hf Hf O Hf O O O O O O Hf Hf Hf O Hf Hf O O O O O O O O O Hf Hf Hf O O O O Hf Hf O O O Hf O O Hf O Hf Hf O Hf O O O O Hf O O O O Sc O Be O O O O O Be Be O O Be O Be Sc Be", "tags": "00011100100010000111001100100010110000110000111000011111110011111011111012211122112222122111112111222211121111111112222122222211112121212212222211111111111111111", "positions_angstrom": [[5.39, 8.342, 5.872], [2.246, 3.444, 5.956], [2.34, 6.485, 7.94], [2.483, 8.97, 11.462], [9.106, 5.228, 10.737], [6.95, 7.35, 14.808], [1.194, 2.421, 5.238], [0.856, 8.887, 6.454], [7.779, 4.492, 10.109], [4.861, 2.137, 6.57], [2.404, 6.354, 6.311], [0.125, 1.775, 7.563], [9.623, 9.367, 10.484], [1.341, 10.381, 6.017], [5.27, 7.155, 8.187], [6.27, 3.005, 6.582], [5.158, 4.375, 8.43], [3.333, 3.63, 10.125], [1.546, 1.227, 11.242], [3.683, 8.722, 12.483], [3.773, 2.955, 5.663], [7.704, 4.504, 8.466], [9.011, 2.674, 16.199], [3.545, 4.527, 12.672], [3.962, 6.274, 5.942], [1.108, 8.76, 8.052], [2.497, 8.017, 10.16], [6.443, 4.4, 7.435], [5.823, 9.786, 6.485], [7.312, 9.922, 5.896], [7.906, 9.024, 16.445], [1.628, 7.661, 5.716], [9.992, 3.712, 15.336], [6.969, 1.784, 10.94], [0.986, 2.712, 8.543], [5.941, 8.342, 9.043], [6.418, 5.698, 6.443], [5.719, 9.681, 8.114], [2.591, 0.02, 11.093], [1.054, 8.637, 12.233], [4.353, 1.982, 8.121], [0.433, 1.247, 6.06], [5.031, 0.62, 6.012], [8.786, 10.09, 6.449], [10.194, 9.603, 11.991], [5.216, 8.4, 10.464], [6.317, 9.049, 12.761], [1.553, 7.498, 8.953], [9.752, 8.802, 6.186], [9.444, 0.815, 5.597], [1.853, 4.984, 5.62], [2.617, 3.909, 11.549], [0.121, 5.157, 10.204], [5.166, 8.225, 12.064], [0.232, 0.649, 11.969], [2.131, 2.441, 12.175], [6.192, 1.742, 14.017], [5.549, 2.301, 10.348], [0.121, 3.906, 9.19], [8.699, 10.322, 8.065], [7.538, 8.345, 9.336], [6.473, 5.192, 10.695], [1.04, 3.354, 14.992], [0.358, 6.624, 9.569], [1.403, 1.762, 9.755], [2.088, 3.343, 7.554], [1.308, 4.853, 11.287], [8.347, 9.755, 9.542], [4.612, 3.094, 9.286], [8.027, 2.936, 10.553], [6.911, 1.672, 12.553], [5.295, 6.881, 6.585], [5.34, 8.975, 16.675], [7.323, 0.231, 22.323], [6.995, 8.981, 20.509], [4.135, 5.599, 18.28], [6.637, 0.059, 16.997], [0.013, 9.249, 16.462], [9.764, 0.236, 22.272], [4.466, 8.987, 20.313], [5.828, 1.899, 16.855], [1.679, 3.826, 17.058], [0.633, 3.731, 20.798], [2.072, 3.73, 22.324], [4.514, 7.235, 22.271], [8.469, 5.481, 21.898], [4.85, 6.196, 16.406], [7.323, 3.731, 22.327], [1.746, 1.981, 20.51], [9.726, 1.952, 18.217], [6.738, 7.235, 16.781], [8.33, 0.444, 18.048], [7.07, 3.529, 16.95], [5.565, 0.127, 18.708], [2.073, 0.23, 22.324], [6.74, 3.161, 14.697], [6.827, 0.448, 14.876], [0.313, 0.098, 18.697], [6.995, 1.982, 20.511], [3.218, 5.48, 21.899], [3.218, 8.979, 21.898], [5.883, 3.732, 20.799], [7.452, 5.352, 13.044], [9.332, 5.473, 18.201], [9.466, 9.018, 18.065], [1.745, 8.981, 20.51], [3.077, 3.804, 18.569], [5.615, 3.893, 18.445], [-0.204, 4.908, 16.451], [0.37, 3.845, 18.684], [0.884, 1.895, 17.113], [2.335, 5.839, 16.926], [4.621, 1.703, 13.912], [3.062, 7.24, 18.854], [4.222, 2.121, 18.114], [0.632, 0.231, 20.799], [8.469, 1.981, 21.9], [9.764, 3.736, 22.268], [9.718, 1.988, 20.314], [0.386, 7.197, 18.513], [7.324, 7.231, 22.324], [0.633, 7.231, 20.796], [8.468, 8.981, 21.899], [2.073, 7.229, 22.322], [9.717, 8.99, 20.312], [9.717, 5.49, 20.313], [4.106, 8.966, 18.286], [2.075, 0.429, 14.909], [-0.365, 6.552, 13.227], [7.6, 9.071, 14.269], [1.745, 5.479, 20.51], [1.543, -0.038, 16.707], [5.883, 7.231, 20.798], [3.16, 0.314, 17.992], [5.882, 0.23, 20.798], [7.631, 5.382, 16.72], [6.996, 5.48, 20.512], [9.764, 7.236, 22.269], [5.609, 7.206, 18.652], [3.218, 1.98, 21.9], [4.468, 1.987, 20.316], [4.513, 3.735, 22.271], [4.514, 0.232, 22.27], [4.467, 5.49, 20.314], [2.783, 2.141, 14.449], [2.538, 8.486, 16.839], [6.328, 5.684, 12.099], [8.356, 3.596, 18.478], [9.208, 9.366, 13.194], [7.453, 0.365, 10.323], [2.489, 6.723, 13.725], [8.342, 7.262, 18.21], [1.828, 7.203, 17.866], [7.615, 4.131, 13.898], [9.172, 4.153, 14.034], [5.072, 6.63, 12.496], [9.025, 5.59, 13.222], [3.308, 2.738, 16.345], [1.013, 7.079, 13.209], [3.241, 7.064, 15.596], [3.656, 6.007, 12.925]]}, "run_times": ["melt and quench of 2 cells with the learned potential PET-MAD, 64 runs (161 atoms): 1,920 to 4,810 s each on 4 vCPUs (AMD EPYC, Intel Xeon).", "r²SCAN relaxation, 128 runs (161 atoms): 111 to 1,269 s each on 16 vCPUs (AMD EPYC, Intel Xeon).", "HSE06 single point, 4 runs (161 atoms): 605 to 812 s each on 16 vCPUs (AMD EPYC, Intel Xeon)."]}